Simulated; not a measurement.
{"formula": "LaMgInTe3", "space_group": "Cmcm", "property": "orbital make-up of the electronic states", "method": {"name": "r²SCAN+rVV10, with Löwdin's projections of the states", "program": "our DFT code", "known_error": "In our tests on 61 crystals, our DFT code and VASP agreed within 0.05 eV on a centre and 1 point on a share nine times in ten, but another choice of orbitals often changes a share by 10 to 60% of itself, and typically moves a centre by 0.1 eV, or by 0.3 for an early metal's d and 0.7 for a metal's p."}, "notes": ["Our DFT code projects the states on free atoms' orbitals, made orthogonal by Löwdin's method, and our own script averages over energy, so counts and shares are approximate.", "A shell's centre is the mean energy of the middle 80% of its filled states, over all its element's atoms, and its marks are the means around their 10% and 90% points. Its count includes its share of the bonds, so a formally empty shell has one too.", "Energies are from the valence-band top, and states are counted down to −12 eV, or −17 for La 5d, In 5s, In 5p, Te 5s and Te 5p. A shell may have gaps between its marks, so its centre is a mean and needn't be a level. Weight in a distant band can pull a mark far out, and the centre too.", "The shares of the highest filled and the lowest empty state are means over any states that are degenerate with them. Those within 0.3 eV can differ, since a flatter band nearby can outweigh that state.", "The rest of the states lies in shells that aren't named, such as most elements' outer s, or in no orbital, as between the atoms. Most metals' empty p shells aren't projected on, so their neighbours' counts and shares take in part of that weight.", "The d shell of La is wide enough to take in part of the neighbours' states, so its weight in the filled states can be too high.", "The f shell of La is empty in the free atom, so its count is mixed in from other states, and its weight in the filled states depends much on the projection.", "r²SCAN puts the empty f levels of La too low, so their share of the lowest empty states can be too high.", "These states are calculated without spin–orbit coupling, which would split In 5p and Te 5p.", "The remaining notes are on the crystal's structure and ground state.", "The gap in r²SCAN+rVV10 is typically 20 to 30% too narrow, by our tests."], "structure": {"cell": {"a": 4.605, "b": 14.838, "c": 12.222}, "sites": [["La", "4a", 0, 0, 0], ["Mg", "4c", 0, 0.4668, 0.25], ["In", "4c", 0, 0.758, 0.25], ["Te", "4c", 0, 0.0789, 0.25], ["Te", "8f", 0, 0.3583, 0.0663]], "relaxed_in": "r²SCAN+rVV10", "starting_structure": "a calculated one from the Open Quantum Materials Database"}, "values": {"filled_shells": {"La 5d": {"electrons_per_atom": 1.9, "centre_eV": null, "lower_mark_eV": null, "upper_mark_eV": -1.0}, "La 4f": {"electrons_per_atom": 0.2, "centre_eV": -1.28, "lower_mark_eV": -3.7, "upper_mark_eV": -0.5}, "In 5s": {"electrons_per_atom": 1.9, "centre_eV": -3.27, "lower_mark_eV": -4.8, "upper_mark_eV": -0.5}, "In 5p": {"electrons_per_atom": 1.1, "centre_eV": null, "lower_mark_eV": null, "upper_mark_eV": -1.3}, "Te 5s": {"electrons_per_atom": 1.8, "centre_eV": -10.46, "lower_mark_eV": -11.0, "upper_mark_eV": -9.0}, "Te 5p": {"electrons_per_atom": 4.7, "centre_eV": -1.98, "lower_mark_eV": -3.7, "upper_mark_eV": -0.8}}, "shares_within_0.3_eV_of_the_valence_band_top_percent": {"Te 5p": 62, "In 5s": 25, "La 4f": 4, "La 5d": 4, "Te 5s": 1, "In 5p": 1, "the rest": 3}, "shares_within_0.3_eV_of_the_conduction_band_bottom_percent": {"La 5d": 49, "In 5p": 21, "Te 5p": 10, "La 4f": 7, "Te 5s": 1, "the rest": 11}, "shares_of_the_highest_filled_state_percent": {"Te 5p": 67, "In 5s": 22, "La 4f": 5, "Te 5s": 2, "La 5d": 1, "In 5p": 1, "the rest": 2}, "shares_of_the_lowest_empty_state_percent": {"La 5d": 65, "Te 5p": 11, "In 5p": 8, "Te 5s": 2, "the rest": 13}}, "ground_state": {"method": "r²SCAN+rVV10", "program": "our DFT code", "energy_above_hull_meV_per_atom": 130, "magnetic_order": "none"}, "notes_on_the_results": {"notes": ["Part of La 5d lies far down, among the s bands, which pull its lower mark down to −8.9 eV, and can pull its centre too, which comes out at −2.69 eV, so neither is given as a value.", "Part of In 5p lies far down, among the s bands, which pull its lower mark down to −10.5 eV, and can pull its centre too, which comes out at −3.55 eV, so neither is given as a value."]}, "run_times": {"this_property": ["Our DFT code, r²SCAN+rVV10 single point with density of states (12 atoms, 108 k-points, 845-point k-mesh for the density of states): 52 s on 16 vCPUs (AMD EPYC)."]}}